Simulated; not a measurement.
{"material": "amorphous Ni₈₀B₁₈Si₂", "nominal_atomic_percent": {"B": 18.0, "Ni": 80.0, "Si": 2.0}, "how_its_cells_were_made": "The learned potential PET-MAD-S 1.6 cooled 6 melts of about 100 atoms (starting temperature 2300 to 2500 K) at 63 to 69 K/ps, with its pressure corrected to DFT's, to 45% of their starting temperature, and then to 300 K in a few ps. VASP, in r²SCAN at one k-point, with collinear spin from a ferromagnetic start, then relaxed each glass's atoms and volume at 0 K. So fast a quench leaves more disorder than a real glass has, and the composition may really crystallise or unmix.", "cell": "Number 5 of 6. One cell's values scatter about the glass's.", "atoms_in_the_cell": {"B": 18, "Ni": 80, "Si": 2}, "structure": {"method": "A learned potential's quench, relaxed in r²SCAN by VASP.", "cubic_cell_side_angstrom": 9.928, "positions_angstrom": {"B": [[4.06, 4.61, 5.76], [1.71, 2.09, 1.5], [3.38, 5.12, 0.75], [9.58, 6.51, 4.17], [6.63, 5.27, 3.2], [7.94, 3.63, 0.85], [4.95, 2.07, 1.12], [4.23, 1.65, 7.25], [9.54, 2.1, 6.77], [8.42, 6.73, 6.83], [1.64, 9.18, 7.82], [4.58, 8.89, 0.72], [2.28, 7.47, 5.89], [0.79, 0.25, 3.95], [7.11, 9.45, 5.56], [9.43, 0.61, 9.84], [3.92, 0.29, 3.31], [8.9, 8.83, 9.23]], "Ni": [[8.54, 4.22, 2.68], [8.03, 6.76, 2.96], [2.48, 9.14, 4.21], [9.86, 0.37, 7.87], [1.49, 1.13, 9.73], [3.45, 8.87, 6.6], [7.49, 0.26, 8.91], [1.1, 1.52, 5.47], [8.91, 0.35, 4.86], [2.38, 5.47, 6.12], [8.83, 4.75, 7.52], [6.07, 7.81, 6.13], [3.18, 9.36, 9.09], [7.29, 9.1, 3.43], [6.74, 3.57, 4.25], [9.76, 8.5, 3.32], [4.82, 3.84, 0.04], [4.77, 2.15, 3.39], [7.39, 5.7, 1.0], [0.27, 6.05, 2.27], [5.42, 6.1, 9.47], [3.23, 5.25, 8.71], [3.45, 3.34, 1.91], [8.21, 5.34, 5.15], [3.53, 7.25, 0.37], [1.16, 3.87, 2.23], [9.49, 6.9, 8.55], [8.34, 7.79, 5.12], [9.47, 4.64, 0.06], [3.64, 1.11, 5.36], [5.05, 5.88, 1.84], [1.45, 6.15, 0.25], [3.64, 2.04, 9.11], [0.82, 2.74, 8.22], [5.08, 2.88, 5.79], [1.55, 6.96, 4.15], [4.29, 6.6, 7.13], [2.66, 3.52, 4.58], [2.32, 0.99, 7.38], [3.88, 6.91, 4.79], [6.92, 1.95, 0.54], [4.57, 4.63, 3.76], [5.67, 0.32, 2.12], [5.23, 8.26, 8.48], [4.06, 8.24, 2.56], [2.74, 5.74, 2.51], [7.31, 7.68, 9.37], [5.3, 0.45, 9.64], [5.1, 4.42, 7.61], [7.73, 1.28, 6.7], [3.0, 3.3, 7.06], [3.39, 0.69, 1.33], [0.05, 2.09, 3.32], [0.69, 0.23, 1.85], [2.02, 7.27, 7.91], [5.93, 7.08, 3.75], [8.17, 9.78, 1.29], [9.14, 7.6, 0.98], [1.74, 7.97, 1.9], [7.71, 1.8, 2.8], [6.16, 3.68, 1.95], [5.97, 2.22, 8.14], [0.28, 6.45, 6.16], [5.59, 0.16, 6.93], [0.82, 8.89, 5.98], [6.5, 1.16, 4.67], [0.73, 3.79, 6.2], [8.5, 2.42, 8.66], [0.48, 4.7, 4.21], [9.51, 2.31, 0.97], [5.85, 5.47, 5.54], [8.76, 2.88, 5.12], [6.25, 7.99, 1.44], [7.03, 4.21, 9.09], [5.05, 9.22, 4.56], [1.96, 3.68, 0.06], [2.33, 1.53, 3.32], [6.81, 6.13, 7.62], [8.09, 8.67, 7.25], [0.9, 8.73, 9.64]], "Si": [[7.1, 3.62, 6.64], [1.08, 5.05, 8.13]]}}, "density": {"method": "The volume that VASP's r²SCAN gave after the learned potential's quench.", "known_error": "Against 31 measured amorphous metals it was 3% high on average, and its root-mean-square error in a change was 9%.", "g_per_cm3": 8.39}}